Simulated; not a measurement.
{"formula": "TiTa2Nb", "space_group": "Fm-3m", "property": "relaxed structure and formation energy", "method": {"name": "r²SCAN", "program": "dft", "known_error": "On alloys and other crystals with few anions or none in our tests, it missed measured formation enthalpies by 0.05 eV per atom and volumes by 1.5% on average. Its competing phases and elements may have used any of our builds. Put on one zero, their energies agreed within 0.13 meV per atom in nine of ten, but about one magnetic run in fifty ended in another state."}, "notes": ["A learned potential took the relaxation's first steps, and DFT finished it. No distortion of lower symmetry was looked for, except any that an order of spins or orbitals brings, so the crystal may be unstable against one.", "The values with spin–orbit coupling rest on a further run, with no atom moved and the spins started along c. All the others leave it out.", "The hull is built from a list of measured and predicted phases of these elements, in the same method. Most of those were relaxed by a learned potential and then loosely by DFT, which in a few left the potential's cell as it was.", "In our tests the cohesive energies of 22 transition metals missed by 0.4 eV per atom on average, and a compound carries its elements' errors in proportion.", "The states at the Fermi level are averaged over about 0.1 eV.", "The formation energy is relative to ω-Ti (lower in r²SCAN than its usual form), bcc Ta and bcc Nb.", "Our list of phases has no other structure of this formula, so none was compared.", "r²SCAN can give a metal moments that are too large, or that the real one lacks, and can choose the wrong order."], "structure": {"cell": {"a": 6.586}, "sites": [["Ti", "4a", 0, 0, 0], ["Ta", "8c", 0.25, 0.25, 0.25], ["Nb", "4b", 0.5, 0.5, 0.5]], "relaxed_in": "r²SCAN", "before_relaxation": {"source": "a calculated one from the Alexandria database", "space_group": "Fm-3m", "cell": {"a": 6.594}, "sites": [["Ti", "4a", 0, 0, 0], ["Ta", "8c", 0.25, 0.25, 0.25], ["Nb", "4b", 0.5, 0.5, 0.5]]}}, "values": {"formation_energy_eV_per_atom": 0.056, "energy_above_hull_meV_per_atom": 61, "cohesive_energy_eV_per_atom": 6.7, "band_gap_eV": 0.0, "states_at_fermi_level_per_eV_per_atom": 1.4, "unenhanced_sommerfeld_coefficient_mJ_per_K2_per_mol_of_atoms": 3.3, "density_g_per_cm3": 11.69, "volume_Å3_per_atom": 17.86, "magnetic_order": "ferromagnetic", "kind_of_order_is_decided_in_this_method": true, "net_moment_μB_per_formula_unit": 1.25, "formation_energy_with_spin_orbit_eV_per_atom": 0.048, "band_gap_with_spin_orbit_eV": 0.0, "states_at_fermi_level_with_spin_orbit_per_eV_per_atom": 1.4, "dimensions_of_bonding": 3, "is_polar": false, "nearest_neighbours_Å": {"Ta–Nb": 2.85, "Ti–Ta": 2.85}, "neighbours": {"Ti": "8 Ta at 2.85 Å and 6 Nb at 3.29 Å", "Ta": "4 Nb at 2.85 Å, 4 Ti at 2.85 Å and 6 Ta at 3.29 Å", "Nb": "8 Ta at 2.85 Å and 6 Ti at 3.29 Å"}, "lowest_mixture_of_other_formulas": [{"formula": "Ta2Nb3", "space_group": "C2/m", "share_of_atoms": 0.417, "formation_energy_eV_per_atom": -0.005, "structure_is_by_analogy": true}, {"formula": "Ta", "space_group": "P-42_1m", "share_of_atoms": 0.333, "formation_energy_eV_per_atom": -0.01, "lies_below_the_elements_reference": true, "structure_is_from": "the Materials Project"}, {"formula": "Ti", "share_of_atoms": 0.25}], "energy_above_that_mixture_meV_per_atom": 61}, "run_times": {"relaxation_and_ground_state": ["The learned potential PET-MAD, first guess at the structure, which DFT may not use (4 atoms): 10 s on 4 vCPUs (Intel Xeon).", "r²SCAN single point, 7 runs: from 4 s (4 atoms, 5×5×5 k-mesh, spin-polarised) to 39 s (16 atoms, 128 k-points, spin-polarised, light settings) on 4 vCPUs (Intel Xeon), summing to 91 s.", "r²SCAN single point, 2 runs (spin-polarised): 16 s (8 atoms, 2,048 k-points) and 29 s (16 atoms, 1,024 k-points) on 16 vCPUs (AMD EPYC).", "r²SCAN relaxation (4 atoms, 8×8×8 k-mesh, spin-polarised, 4 steps): 8 s on 4 vCPUs (Intel Xeon).", "r²SCAN relaxation, 4 runs (spin-polarised): from 8 s (4 atoms, 14×14×14 k-mesh, 4 steps) to 22 s (16 atoms, 128 k-points, 5 steps) on 16 vCPUs, summing to 61 s.", "r²SCAN single point (16 atoms, 128 k-points, spin-polarised, light settings): 2.2 min on 4 vCPUs (Intel Xeon).", "r²SCAN single point with band energies (4 atoms, 16×16×16 k-mesh, bands at 108 k-points, spin-polarised): 34 s on 4 vCPUs (Intel Xeon).", "r²SCAN single point with density of states (4 atoms, 2,000 k-points, spin-polarised): 17 s on 4 vCPUs (Intel Xeon).", "r²SCAN+SOC single point with density of states (4 atoms, 2,000 k-points): 32 s on 16 vCPUs (Intel Xeon).", "Together these used 56 vCPU-minutes."]}}